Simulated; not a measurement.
{"film": "amorphous InGaZnO₄ (cooled at 270 K/ps)", "defect": "one added H", "method": "Plane-wave PAW DFT in VASP 6.6.1, with the potentials In_d, Ga_d_GW, Zn, O and H, at 450 eV, in a periodic amorphous cell of about 72 metal atoms, made self-consistent at the one k-point (¼, ¼, ¼). Each run begins with a rough one in PBEsol, which in a charged cell gives a BRMIX warning, as it starts from neutral atoms. Every run is a single point at a structure that r²SCAN relaxed in our DFT code, in a cell that a learned potential had quenched. A defect's structure is a minimum from a search about one site. It needn't be the lowest there, nor its charge the stable one. The cell has one defect for about 100 O, and a uniform background cancels any charge. Its O are matched to the perfect film's by the least movement, which also names any vacant site, and a distance from the defect is from the nearest of that site and its H. r²SCAN and LAK are meta-GGAs, and HSE06 is a screened hybrid. A quadrupole coupling, as NMR sees it, is C_Q = eQV_zz/h, where V_zz is the largest principal value in size of the electric field gradient at the nucleus, with the atoms at rest and no spin. η is that tensor's asymmetry, from 0 to 1, and near 1 the sign of C_Q means little. Q is 2.85783 for ²H, −25.58 for ¹⁷O, 772 for ¹¹⁵In, 107 for ⁷¹Ga and 122 for ⁶⁷Zn, in mb (Pyykkö, Mol. Phys. 116, 1328, 2018), the last good to 8%. The cores are frozen, so their polarisation is left out. The atoms described are any H, any hydroxyl's O, the nearest metal to any H on metal and, where electrons are trapped, the nearby metal or pair of metals whose spheres gain most s electrons in r²SCAN. Beside an H, those must also match the metals that hold the electrons in our DFT code. If that leaves no O or no metal, the most changed one is added, which is that within 4 Å whose 1s level the defect moves most, up or down. In, Ga and Zn count as bonded to O within 2.65, 2.35 and 2.5 Å, and to H within 2.45, 2.2 and 2.25, and H to O within 1.3.", "film's_making": "The film is modelled by 8 cubic, periodic and stoichiometric cells of 168 atoms, with no surface and no hydrogen of their own. A learned potential cooled each from a melt, at 270 K/ps from 1,900 to 700 K, at no pressure. r²SCAN relaxed the cells to zero pressure, though a cube keeps a shear stress of about 1 GPa, and aged them: it put a vacancy (neutral, and +2) or a proton at each O, or a hydride beside each metal atom, relaxed, undid that and relaxed again, and kept any form that was over 0.04 eV lower with no O–O or metal–metal bond. A wider search can still find lower ones. A sputtered or ALD film isn't made so, and its structure may differ.", "known_errors": "Against PySCF's r²SCAN with all electrons in 11 small molecules, the gradients at In, Ga and Zn were on average 10 to 12% too small with the usual potentials, and 2 to 4% with semicore ones, which free the next s and p shells. With either they were about 4% too small at O, and 3% too large at H. In four cells of amorphous InGaZnO₄, semicore potentials raised In's by 10%, Ga's by 9% and Zn's by 4%. No value here is corrected for that. In five defects' cells with the usual potentials, a cutoff of 600 eV or four k-points moved an element's in r²SCAN by under 1% on average. No larger cell was tried, and no second code has repeated a film.", "lab_check": "Against seven measured couplings of Zn, Ga and O in crystalline oxides and hydroxides, r²SCAN's median miss was 20%, which misses our bar of 15%, LAK's 20% and HSE06's 18%. r²SCAN's were 20 to 26% too small at three Ga, 43% at the one Zn, and up to 17% too large at three O. With semicore potentials, which we tried afterwards, its median miss was 18%. We found none at In or H, or in a film.", "series": "Quadrupole couplings: added H atoms in amorphous InGaZnO₄ (cooled at 270 K/ps)", "cell": {"name": "cell 2, site 146, from a search of the whole cell", "atoms_with_no_defect": "In24 Ga24 Zn24 O96", "side_Å": 13.05, "film's_density_g/cm³": 5.75}, "charge": "−1", "hydrogen_is": "a hydroxyl", "atoms_within_4_Å_of_the_defect_or_described_below,_by_their_numbers_in_this_cell,_xyz_in_Å": "H 168: 0.00 0.00 0.00; O 88: 0.30 0.37 0.88; O 145: -0.13 -0.01 -1.61; In 4: 2.22 0.89 0.06; In 21: -1.28 1.99 1.12; Zn 63: -0.20 -0.69 2.55; O 125: -2.18 -1.57 -0.58; Zn 69: -0.51 -2.71 0.06; O 163: 2.43 -1.02 -0.88; Ga 32: -1.71 -0.79 -2.18; O 92: 0.01 -2.41 1.84; Zn 64: -0.66 1.68 -2.54; O 146: -2.03 0.17 2.43; In 5: 1.55 -0.39 -2.79; Zn 59: -3.10 -0.73 1.02; O 131: 1.69 2.89 0.44; O 129: 0.22 -2.94 -1.72; O 80: 2.29 1.74 -1.92; O 97: -2.50 0.91 -2.52; O 160: -3.60 1.09 0.47", "about_this_form": ["Unlike most, this form came from a search of the whole cell, and its H lies within 3.5 Å of the site.", "In r²SCAN this form's highest filled level lies over the conduction edge or within 0.3 eV of it, so in a larger cell the band may take its electrons.", "Its H is bonded as at charge +1, and metals nearby trap the two further electrons. Except in Ga-rich films with no In, such forms nearly always lie over their site's form at +1 in HSE06, even with the Fermi level at the conduction edge.", "The film doesn't go back once this defect is undone, so its changes include a lasting rearrangement."], "nuclei": [{"nucleus": "²H of atom 168", "is": "a hydroxyl's H", "neighbours_(and_how_many_O_each_metal_has)": "nearest O at 1.005 and 1.62 Å; its O has Zn at 2.04 Å (4 O), In at 2.15 Å (5 O), In at 2.28 Å (4 O)", "C_Q_MHz": {"r²SCAN": 0.182, "LAK": 0.179, "HSE06": 0.183}, "η": {"r²SCAN": 0.08, "LAK": 0.09, "HSE06": 0.08}}, {"nucleus": "¹⁷O of atom 88", "is": "a hydroxyl's O", "neighbours_(and_how_many_O_each_metal_has)": "Zn at 2.04 Å (4 O), In at 2.15 Å (5 O), In at 2.28 Å (4 O); H at 1.005 Å", "from_the_defect_Å": 1.01, "in_the_perfect_film": "Zn at 1.94 Å (4 O), In at 2.05 Å (5 O), In at 2.06 Å (5 O)", "moved_from_there_Å": 0.29, "in_the_perfect_film_in_r²SCAN": {"C_Q_MHz": 5.32, "η": 0.68}, "C_Q_MHz": {"r²SCAN": -3.82, "LAK": -4.19, "HSE06": 3.92}, "η": {"r²SCAN": 0.96, "LAK": 0.82, "HSE06": 0.96}}, {"nucleus": "¹¹⁵In of atom 21", "is": "a metal with a share of the trapped electrons", "neighbours": "O at 2.16, 2.28, 2.37 and 2.57 Å; nearest metal Zn at 2.99 Å", "from_the_defect_Å": 2.62, "in_the_perfect_film": "O at 2.05, 2.05, 2.11, 2.20 and 2.39 Å; nearest metal Zn at 3.03 Å", "moved_from_there_Å": 0.39, "s_electrons_gained_in_r²SCAN": 0.27, "in_the_perfect_film_in_r²SCAN": {"C_Q_MHz": -252, "η": 0.36}, "C_Q_MHz": {"r²SCAN": -246, "LAK": -257, "HSE06": -262}, "η": {"r²SCAN": 0.72, "LAK": 0.68, "HSE06": 0.69}}], "other_atoms_within_4_Å": {"columns": "the atom (and its neighbours), its distance from the defect in Å, C_Q in MHz in the perfect film in r²SCAN, the same here in r²SCAN, LAK and HSE06, and η here in r²SCAN", "rows": ["O 145 (InGaZn) 1.62 3.22 2.16 2.06 2.27 0.58", "In 4 (5 O) 2.40 259 -189 -188 -201 0.65", "Zn 63 (4 O) 2.65 31.2 -25.3 -25.4 -26.4 0.92", "O 125 (InGaZn2) 2.75 -2.36 -2.47 -2.41 -2.55 0.57", "Zn 69 (4 O) 2.76 -27.7 -28.0 -28.2 -29.6 0.55", "O 163 (In3Zn) 2.78 3.81 3.77 3.38 4.04 0.34", "Ga 32 (4 O) 2.88 14.0 16.5 16.6 17.1 0.77", "O 92 (InZn2) 3.03 5.24 5.05 4.49 5.31 0.45", "Zn 64 (4 O) 3.12 24.7 23.2 23.6 23.7 0.77", "O 146 (InGaZn2) 3.17 -3.02 -3.28 -3.16 -3.42 0.45", "In 5 (6 O) 3.22 276 277 274 291 0.72", "Zn 59 (4 O) 3.34 23.3 -23.9 -24.1 -24.9 0.55", "O 131 (InGaZn) 3.38 5.51 4.63 4.32 4.83 0.48", "O 129 (InZn2) 3.42 3.12 2.61 2.48 2.64 0.47", "O 80 (In2GaZn) 3.46 3.56 -3.02 -2.85 -3.14 0.96", "O 97 (InGaZn2) 3.66 -2.37 -2.45 -2.35 -2.61 0.52", "O 160 (InGaZn2) 3.79 1.75 3.35 3.17 3.61 0.32"]}, "run_times": ["r²SCAN ground state, with core levels and field gradients, in VASP, 2 runs (168 to 169 atoms): 799 to 833 s each on 16 vCPUs (AMD EPYC).", "LAK ground state, with core levels and field gradients, in VASP (169 atoms): 653 s on 16 vCPUs (Intel Xeon).", "HSE06 ground state, with core levels and field gradients, in VASP (169 atoms): 3,172 s on 16 vCPUs (AMD EPYC)."]}